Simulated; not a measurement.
{"formula": "Ag5AuF8", "space_group": "I-4", "property": "phonon spectrum", "method": {"name": "harmonic phonons by finite displacements in r²SCAN", "program": "The DFT code for the forces and phonopy 4.13 for the dynamical matrices, with our own scripts for the force constants, their interpolation and the sums", "known_error": "In our tests of r²SCAN on insulators without moments, the highest optical frequency at Γ, without any longitudinal shift, was typically 1.3% from the measured one (91 crystals) and the entropy at 298 K 1.2% (62), with nine in ten within about 6 and 4%, but one soft polar mode was 30% too low. Those tests had phonopy's usual interpolation, and not this one, which hasn't been tested against measurement. It's least sure for the softest sound waves, which it can make too stiff or too soft, and so for the displacements, above all in layers, chains or molecules."}, "notes": ["The force constants are from frozen waves at 4 distinct wavevectors, on a superlattice that is at least 12 Å across.", "The LO–TO splitting is from Born charges and ε∞ found by perturbation theory with r²SCAN.", "The optical frequencies at Γ are without the shift of the longitudinal modes.", "The sums over the modes are given whether or not the crystal survives to each temperature, and leave out anharmonicity and thermal expansion.", "An instability between the calculated wavevectors could be missed, as could a weak one to a uniform strain.", "The Debye temperature is that of a Debye spectrum with the same mean frequency, and can lie far from the usual one, which rests on the sound waves.", "Wavevectors q are in the reciprocal axes of the conventional cell.", "The values leave out spin–orbit coupling.", "The remaining notes are on the crystal's structure and ground state.", "r²SCAN puts Cu's and Ag's filled d levels too high, so such a compound's gap is typically 1 to 2 eV too narrow, and can close."], "structure": {"cell": {"a": 7.08, "c": 7.847}, "sites": [["Ag", "2a", 0, 0, 0], ["Ag", "8g", 0.1178, 0.2703, 0.6039], ["Au", "2c", 0, 0.5, 0.25], ["F", "8g", 0.0248, 0.224, 0.2594], ["F", "8g", 0.1128, 0.3146, 0.9223]], "relaxed_in": "r²SCAN", "starting_structure": "a calculated one from the Alexandria database"}, "values": {"has_imaginary_modes": false, "highest_frequency_cm-1": 548, "optical_frequencies_at_gamma_cm-1": [38, 42, 42, 48, 52, 61, 67, 67, 83, 87, 87, 93, 108, 108, 114, 127, 127, 144, 144, 165, 167, 167, 187, 188, 205, 205, 224, 227, 243, 257, 257, 266, 281, 281, 293, 460, 477, 529, 529], "highest_longitudinal_frequency_at_gamma_cm-1": 544, "frequencies_at_zone_boundary_cm-1": {"q = (1/2, 1/2, 0)": [20, 31, 34, 34, 39, 42, 43, 52, 57, 63, 67, 70, 80, 82, 96, 100, 115, 122, 126, 133, 136, 151, 159, 162, 168, 191, 194, 204, 210, 219, 246, 258, 261, 263, 272, 274, 284, 293, 450, 470, 537, 548], "q = (0, 0, 1)": [21, 23, 23, 43, 43, 45, 52, 52, 58, 68, 76, 76, 77, 89, 94, 116, 116, 117, 129, 129, 137, 145, 176, 176, 176, 185, 185, 189, 214, 227, 233, 259, 259, 261, 266, 283, 283, 287, 460, 479, 530, 530], "q = (1/2, 0, 1/2)": [24, 31, 36, 41, 42, 49, 56, 59, 60, 63, 68, 70, 82, 85, 88, 103, 107, 110, 121, 129, 146, 155, 157, 164, 167, 189, 200, 205, 218, 228, 246, 248, 254, 264, 266, 281, 283, 294, 454, 475, 530, 543]}, "dispersion_cm-1": {"(ζ, 0, 0)": {"ζ = 0": [0, 0, 0, 38, 42, 43, 48, 52, 61, 67, 67, 83, 87, 87, 93, 108, 111, 114, 127, 128, 144, 144, 165, 167, 172, 187, 188, 205, 222, 224, 227, 243, 257, 264, 266, 281, 293, 295, 460, 477, 529, 544], "ζ = 1/2*": [24, 25, 34, 36, 41, 44, 50, 52, 61, 66, 68, 70, 81, 85, 92, 104, 108, 119, 131, 132, 144, 149, 155, 162, 177, 181, 196, 204, 216, 224, 243, 250, 253, 265, 267, 281, 284, 295, 455, 476, 530, 544], "ζ = 1": [21, 23, 23, 43, 43, 45, 52, 52, 58, 68, 76, 76, 77, 89, 94, 116, 116, 117, 129, 129, 137, 145, 176, 176, 176, 185, 185, 189, 214, 227, 233, 259, 259, 261, 266, 283, 283, 287, 460, 479, 530, 530]}, "(ζ, ζ, 0)": {"ζ = 0": [0, 0, 0, 38, 42, 43, 48, 52, 61, 67, 67, 83, 87, 87, 93, 108, 111, 114, 127, 128, 144, 144, 165, 167, 172, 187, 188, 205, 222, 224, 227, 243, 257, 264, 266, 281, 293, 295, 460, 477, 529, 544], "ζ = 1/4*": [17, 20, 30, 37, 40, 47, 51, 53, 57, 67, 69, 74, 78, 89, 92, 97, 115, 120, 125, 131, 148, 150, 158, 164, 170, 181, 202, 204, 205, 221, 243, 252, 260, 264, 265, 280, 287, 295, 455, 473, 533, 546], "ζ = 1/2": [20, 31, 34, 34, 39, 42, 43, 52, 57, 63, 67, 70, 80, 82, 96, 100, 115, 122, 126, 133, 136, 151, 159, 162, 168, 191, 194, 204, 210, 219, 246, 258, 261, 263, 272, 274, 284, 293, 450, 470, 537, 548]}, "(0, 0, ζ)": {"ζ = 0": [0, 0, 0, 38, 42, 42, 48, 52, 62, 67, 67, 85, 87, 87, 93, 108, 108, 116, 127, 127, 144, 165, 167, 167, 178, 188, 205, 205, 220, 227, 232, 243, 257, 257, 266, 281, 281, 293, 460, 477, 529, 529], "ζ = 1/2*": [20, 20, 26, 46, 46, 49, 54, 59, 59, 61, 71, 82, 82, 82, 91, 109, 109, 117, 120, 120, 142, 163, 169, 171, 171, 191, 203, 203, 205, 231, 243, 252, 257, 257, 264, 281, 281, 290, 460, 478, 530, 530], "ζ = 1": [21, 23, 23, 43, 43, 45, 52, 52, 58, 68, 76, 76, 77, 89, 94, 116, 116, 117, 129, 129, 137, 145, 176, 176, 176, 185, 185, 189, 214, 227, 233, 259, 259, 261, 266, 283, 283, 287, 460, 479, 530, 530]}}, "density_of_states": {"bin_width_cm-1": 40, "percent_of_modes": [9, 21, 13, 11, 10, 8, 13, 6, 0, 0, 0, 5, 0, 5]}, "mean_frequency_cm-1": 176, "mean_frequency_by_element_cm-1": {"Ag": 78, "Au": 133, "F": 242}, "debye_temperature_of_the_mean_frequency_K": 337, "widest_gap_cm-1": 154, "branch_groups": [{"branches": 38, "range_cm-1": [0, 296], "kinetic_energy_percent": {"F": 54, "Ag": 39}}, {"branches": 1, "range_cm-1": [450, 460], "kinetic_energy_percent": {"F": 100}}, {"branches": 1, "range_cm-1": [469, 479], "kinetic_energy_percent": {"F": 100}}, {"branches": 2, "range_cm-1": [529, 548], "kinetic_energy_percent": {"F": 82, "Au": 18}}], "zero_point_energy_meV_per_atom": 32.7, "vibrational_free_energy_meV_per_atom": {"50 K": 31, "100 K": 25, "200 K": 2, "298 K": -33, "600 K": -179, "1000 K": -433}, "vibrational_entropy_J_per_K_mol_atoms": {"50 K": 7.2, "100 K": 15.9, "200 K": 28.9, "298 K": 37.7, "600 K": 54.4, "1000 K": 66.9}, "isochoric_heat_capacity_J_per_K_mol_atoms": {"50 K": 9.5, "100 K": 15.9, "200 K": 21.1, "298 K": 22.9, "600 K": 24.4, "1000 K": 24.7}, "isochoric_specific_heat_at_298_K_J_per_g_K": 0.362, "mean_on_site_force_constant_N_per_m": {"Ag": 55, "Au": 489, "F": 83}, "rms_displacement_along_one_axis_at_298_K_Å": {"Ag": 0.174, "Au": 0.126, "F": 0.168}, "rms_displacement_along_one_axis_at_0_K_Å": {"Ag": 0.053, "Au": 0.037, "F": 0.073}, "rms_displacement_by_axis_at_298_K_Å": {"Ag": {"c": 0.169, "perpendicular to c": 0.176}, "Au": {"c": 0.116, "perpendicular to c": 0.131}, "F": {"c": 0.181, "perpendicular to c": 0.161}}}, "ground_state": {"method": "r²SCAN", "program": "dft", "energy_above_hull_meV_per_atom": 45, "magnetic_order": "none"}, "notes_on_the_results": {"notes": ["For the interpolation, each force constant, apart from the dipoles' part, which is summed by Ewald's method, is shared among its pair's periodic images, with weights that fall as the seventh power of their distance, and the shares are then adjusted to meet Born and Huang's conditions of rotational invariance and zero stress. That leaves the modes at the superlattice's own wavevectors as they were calculated.", "The zone's boundary is listed only where a wave doubles the cell. The softest mode there has 69% of its kinetic energy on Ag, 20% on F and 11% on Au. Ag moves furthest.", "The dispersion's lines are in the reciprocal axes of the conventional cell, and run from Γ up to the wave that doubles the primitive cell. A point with * is interpolated, which is least sure for the lowest branches, and can make a real mode imaginary, or an imaginary one real. At ζ = 0 the longitudinal modes have their shift for that direction."]}, "run_times": {"this_property": ["r²SCAN single point (14 atoms, 256 k-points): 36 s on 4 vCPUs (Intel Xeon).", "r²SCAN single point, 96 runs: from 14 s (14 atoms, 256 k-points) to 79 s (28 atoms, 128 k-points) on 16 vCPUs, summing to 62 min.", "r²SCAN DFPT permittivity and Born charges with their ground state (14 atoms, 192 k-points, further k-points of its own for the field's response): 32 s on 16 vCPUs (AMD EPYC).", "phonopy, phonon spectrum and thermal properties from given force constants (14 atoms): 3 s on 4 vCPUs (AMD EPYC).", "phonopy, phonon spectrum and thermal properties from given force constants (14 atoms): 25 s on 1 vCPU (Intel Xeon).", "phonopy, phonon density of states from given force constants (14 atoms): 8 s on 1 vCPU (Intel Xeon).", "phonopy, phonon dispersion from given force constants (14 atoms): 1 s on 1 vCPU (Intel Xeon).", "Together these used 17 vCPU-hours."]}}